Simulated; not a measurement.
{"formula": "AuInSe2", "space_group": "P-1", "property": "band gap under pressure", "method": {"name": "r²SCAN+rVV10, from cells of slightly less and more volume with the shape and atoms relaxed, at 0 K", "program": "dft", "known_error": "In our tests of r²SCAN on nine mostly stiff crystals without moments, the gap's dE/d ln V was on average 1.0 eV from the measured one and its dE/dP 7 meV per GPa, though a soft crystal's error per GPa can be many times that."}, "notes": ["Its molecules, chains or layers are only weakly bound to one another, so the modulus, and any slope per GPa, is rough.", "The slopes leave out spin–orbit coupling, which can change them.", "The remaining notes are on the crystal's structure and ground state.", "The gap in r²SCAN+rVV10 is typically 20 to 30% too narrow, by our tests."], "caution": "The crystal's structure or ground state is in some doubt; see the notes after the results.", "values": {"gap_slope_with_pressure_meV_per_GPa": -95.1, "gap_slope_with_log_volume_eV": 2.59, "least_direct_gap_slope_with_log_volume_eV": 2.55, "hydrostatic_bulk_modulus_GPa": 27.2}, "structure": {"cell": {"a": 4.216, "b": 6.688, "c": 7.725, "alpha": 87.94, "beta": 100.09, "gamma": 87.39}, "sites": [["Au", "2i", 0.2294, 0.0428, 0.2433], ["In", "2i", 0.5328, 0.6586, 0.1938], ["Se", "2i", -0.0836, 0.2671, 0.6146], ["Se", "2i", 0.3823, 0.7355, 0.8528]], "relaxed_in": "r²SCAN+rVV10", "starting_structure": "a calculated one from the Alexandria database"}, "ground_state": {"method": "r²SCAN+rVV10", "program": "dft", "energy_above_hull_meV_per_atom": 62, "band_gap_eV": 1.15, "band_gap_with_spin_orbit_eV": 1.14, "magnetic_order": "none"}, "notes_on_the_results": {"notes": ["With 2% less and more volume (steps of 0.02 in ln V), and the shape and atoms relaxed, the pressure changes by +0.60 and −0.49 GPa, which is a bulk modulus of 27.2 GPa. Each 1% of volume changes a by 0.15%, b by 0.42% and c by 0.39%, and the angles too.", "The r²SCAN+rVV10 gap changes by −50 meV when squeezed and by +54 meV when stretched, so dE/d ln V is 2.59 eV and dE/dP is −95.1 meV per GPa.", "The least direct gap changes by −50 meV when squeezed and by +51 meV when stretched, so its dE/d ln V is 2.55 eV and its dE/dP is −93.7 meV per GPa.", "The remaining notes are on the crystal's structure and ground state.", "The crystal's relaxation moved far from the starting structure.", "Another structure of this formula, one from OQMD in space group I-42m, lies 46 meV per atom below the crystal."]}, "run_times": {"this_property": ["r²SCAN+rVV10 relaxation in a fixed cell, 11 runs (8 atoms, 192 k-points): from 15 s (1 step) to 60 s (6 steps) on 16 vCPUs, summing to 5.3 min.", "r²SCAN+rVV10 single point with band energies, 3 runs (8 atoms): from 8 s (48 k-points, bands at 84 k-points) to 14 s (54 k-points, bands at 99 k-points) on 16 vCPUs (Intel Xeon), summing to 32 s.", "Together these used 94 vCPU-minutes."]}}